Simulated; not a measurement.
{"formula": "Ba5SrO6", "space_group": "C2/m", "property": "point defect", "of": {"defect": "La on Ba's site", "site": ["Ba", "4g", 0, 0.3355, 0]}, "method": {"name": "HSE06 supercell at one k-point, with the atoms held where r²SCAN left them after a search in PBEsol, and corrected for its size", "program": "VASP 6.6.1, with our DFT code for the band gap and the permittivities, and pydefect 0.10.1 for the correction", "known_error": "Twenty donors' levels were 0.13 eV from measured ones on average, but the eight deeper than 0.1 eV were 0.3 off and the worst 1.2."}, "notes": ["Charges from +1 to −1 were calculated, in a supercell of 48 atoms whose images lie 10.3 Å apart. There, at one mean-value k-point, away from Γ, VASP relaxed twelve defect structures with PBEsol, and then, with r²SCAN, the best at each charge that the defect held. A relaxation stops, often at its first step in the second functional, once it is predicted to gain under 4 meV more in the first or 8 meV in the second, and that gain is counted. One that runs out of steps may have up to 50 meV left. The size correction (after Kumagai and Oba) uses a static permittivity of 47 to 50 by axis. Of three sites it is on the one that is lowest at a charge of +1, by 0.02 and 0.03 eV in PBEsol. Its other charges were started only there, and on another site its levels may differ.", "Only the nearest neighbours are listed, so longer bonds may be left out.", "The remaining notes are on the crystal's structure and ground state.", "The gap in r²SCAN is typically 20 to 30% too narrow, by our tests."], "caution": "Some of these results are doubtful; see the notes after them.", "structure": {"cell": {"a": 6.717, "b": 11.636, "c": 6.706, "beta": 109.49}, "sites": [["Ba", "2a", 0, 0, 0], ["Ba", "4g", 0, 0.3355, 0], ["Ba", "4h", 0, 0.1672, 0.5], ["Sr", "2d", 0, 0.5, 0.5], ["O", "4i", 0.2611, 0, 0.7452], ["O", "8j", 0.2415, 0.3398, 0.7439]], "relaxed_in": "r²SCAN", "starting_structure": "a calculated one from the Alexandria database"}, "values": {"host_band_gap_eV": 3.48, "stable_charges": [1, 0], "transition_levels": [{"charges": "+1/0", "above_valence_band_eV": 3.48, "below_conduction_band_eV": 0.0, "kind": "shallow donor"}]}, "ground_state": {"method": "r²SCAN", "program": "our DFT code", "energy_above_hull_meV_per_atom": 13, "magnetic_order": "none"}, "notes_on_the_results": {"notes": ["VASP then ran HSE06 on two of the defect's structures and on the perfect cell, with the atoms held. Those are the states that were stable in r²SCAN or might become so, with any other spin that lay lowest in PBEsol but that neither of the two could hold, and the hybrid hasn't tested any other charge. The valence-band top is the perfect cell's highest level, moved by r²SCAN's step from its k-point to the true top, and the gap of 3.5 eV is HSE06's by our DFT code.", "As the Fermi level rises through the gap, the defect's charge goes from +1 to 0. (+1/0) is shallow: no deeper state of its electron was found, and a hydrogen-like model with a calculated band mass of 0.48 free-electron masses binds it by under 0.01 eV. No negative state was found to be stable in the gap.", "Counting from the valence-band top, the study from r²SCAN's energies, in the same gap, has (+1/0) shallow, under 0.01 eV from the conduction-band bottom by a hydrogen-like model.", "At a charge of +1, it has 6 O at 2.48 to 2.51 Å, where Ba had 6 O at 2.71 to 2.85 Å.", "In HSE06 some of the charge is in a band at a charge of 0, so that state is left out.", "Where La has a partly filled d or f shell, its levels are less sure, since its structures and spins come from semilocal functionals, and a hybrid too can misplace such a shell. At a charge of −1 the extra electrons spread widely from each of the search's usual starting structures that settled in PBEsol, whose conduction band lies too low. So four distorted starting structures were relaxed again at a k-point where that band lies 0.42 eV higher. None gave a settled structure with those electrons localised in the gap. A DX centre isn't ruled out.", "These further numbers aren't settled. A state at a charge of 0 isn't counted, since some of the charge is in a band. If it is counted, then by HSE06's own states, at +1 and 0, (+1/0) lies 0.21 eV inside the conduction band. The energy of so spread an electron depends on the cell. At its one k-point, the perfect crystal's lowest empty level lies 0.42 eV above the conduction-band bottom, and the electron gains up to 0.13 eV by exchange with itself.", "A shallow level's depth isn't the hybrid's own, since the model takes its mass and permittivity from the study in r²SCAN. HSE06 often makes so wide a gap too narrow, by a few tenths of an eV or, in the widest, by over 2 eV, so levels may lie further from one edge or both than is given, and one just inside the true gap may be missed."]}, "run_times": {"this_property": ["Our DFT code, r²SCAN single point (12 atoms, 36 k-points): 8 s on 4 vCPUs (Intel Xeon 6975P-C).", "Our DFT code, HSE06 single point with band energies (12 atoms, 36 k-points, bands at 1 k-point): 40 s on 16 vCPUs (AMD EPYC).", "Our DFT code, r²SCAN single point with band energies (12 atoms, 100 k-points, bands at 4 k-points): 15 s on 4 vCPUs (Intel Xeon Platinum 8124M).", "Our DFT code, r²SCAN DFPT Γ-point phonons, permittivity and Born charges with their ground state (12 atoms, 4×4×4 k-mesh, further k-points of its own for the field's response): 95 s on 4 vCPUs (Intel Xeon 6975P-C).", "pydefect, finite-size charge corrections, 12 runs: 2 s each on 4 vCPUs (AMD EPYC), summing to 24 s.", "Its runs, timed or not, include those on the perfect crystal, and the semilocal search for the defect's structures."]}}